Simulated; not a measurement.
{"material": "amorphous Hf₅₈Al₃₇Y₅ oxide", "family": "amorphous high-κ oxides", "design": {"base": "Hf", "second": "Al", "second_percent": 37, "third": "Y", "third_percent": 5, "fourth": null, "fourth_percent": 0, "nitrogen": 0}, "nominal_atomic_percent": {"Al": 13.26, "Hf": 20.79, "O": 64.16, "Y": 1.79}, "method": "One cell of this glass, which learned potentials quenched from the melt and DFT then relaxed. One cell's values scatter about the glass's. Springs kept the hot anions from pairing. So fast a quench leaves more disorder than a real glass has, and the composition may really crystallise or unmix. VASP then calculated the cells in r²SCAN+rVV10 at one k-point, without spin. A cell counts as relaxed if no force is over 0.15 eV/Å. A learned potential proposes how the ions follow a strain or a field, and directions in which it slides are pinned. That can leave one cell's modulus a fifth too high. The moduli are Voigt's averages, an upper bound. Neighbours are counted within 1.32 times the cation's usual distance to its three nearest anions, and their means are over the cations. The mean bond length averages each kind of bond's median. The formation energy is from the elements' crystals and molecules, whose runs had their own cutoff and k-meshes, with no correction. The electrons' responses are plain r²SCAN's. The spectrum is of independent electrons on a finer mesh, with the empty bands raised by HSE06's shift. Tauc's line is fitted where α is 30,000 to 200,000 per cm, and no gap is given where it ends well below the cells' lowest transitions. The index is at 633 nm, from ε∞ in a finite field, with that spectrum's dispersion.", "check_against_measurements": {"summary": "Against measurements on dense films and bulk glasses of oxides and oxynitrides, this method's mean error, and its root-mean-square error in a change, were: density 1% low and 5% (45 cases); Young's modulus 18% low and 21% (29 cases); index 1% high and 3% (34 cases); dielectric constant κ 3% low and 37% (76 cases); Tauc gap 13% low and 23% (31 cases, and 1 with no value). Over amorphous materials of all sorts, they were 1% high and 2% for 50 bond lengths, and 1% high and 13% for 53 coordination numbers. No formation energy or thermal conductivity was compared.", "properties": {"density": {"bar": "met", "least_change_taken_as_resolved": "12%"}, "Young's modulus": {"bar": "missed, with an error in a change of 21% (23% among films), against a bar of 11% and 64% for predicting no change", "least_change_taken_as_resolved": "26%"}, "refractive index": {"bar": "missed, with an error in a change of 4.1% among films, against a bar of 3.5% and 19% for predicting no change", "least_change_taken_as_resolved": "7%"}, "dielectric constant κ": {"bar": "missed, with an error in a change of 37% (45% among films), against a bar of 15% and 90% for predicting no change", "least_change_taken_as_resolved": "57%"}, "Tauc gap": {"bar": "missed, with an error in a change of 23%, against a bar of 9% and 39% for predicting no change", "least_change_taken_as_resolved": "26%"}, "mean bond length": {"bar": "missed, with an error in a change of 2.7% among films, against a bar of 2% and 22% for predicting no change", "least_change_taken_as_resolved": "4%"}, "mean coordination number": {"bar": "missed, with an error in a change of 13% (15% among films), against a bar of 10% and 69% for predicting no change", "least_change_taken_as_resolved": "17%"}}}, "atoms_in_the_cell": {"Al": 12, "Hf": 21, "O": 63, "Y": 2}, "density_g_per_cm3": 7.338, "youngs_modulus_gpa": 166.195, "mean_coordination": 5.943, "mean_bond_length_angstrom": 2.043, "formation_energy_ev_per_atom": -3.575, "static_dielectric_constant": 13.993, "refractive_index": 1.946, "tauc_gap_ev": 5.691, "bulk_modulus_gpa": 126.997, "shear_modulus_gpa": 64.824, "electronic_dielectric_constant": 3.693, "hse06_gap_between_levels_at_gamma_ev": 5.561, "failures": [], "structure_from_the_learned_potential": {"cubic_cell_side_angstrom": 10.607, "positions_angstrom": {"Al": [[3.687, 9.584, 10.353], [10.039, 8.392, 5.421], [10.158, 1.489, 8.733], [6.045, 8.904, 8.065], [4.654, 9.969, 5.336], [7.697, 2.927, 7.25], [5.118, 6.82, 6.162], [7.866, 6.804, 4.322], [4.878, 2.942, 3.282], [3.065, 5.179, 6.935], [9.668, 0.465, 6.273], [9.145, 8.826, 8.549]], "Hf": [[6.805, 5.406, 1.833], [2.002, 0.167, 6.083], [0.141, 5.424, 5.843], [5.156, 6.592, 9.62], [1.026, 6.198, 2.21], [2.422, 7.383, 4.832], [0.42, 9.339, 0.27], [4.689, 8.063, 2.722], [7.819, 5.84, 7.194], [9.831, 3.232, 0.845], [10.589, 0.813, 3.145], [1.972, 7.74, 8.205], [6.689, 3.08, 9.966], [4.752, 2.832, 6.612], [9.649, 6.413, 10.269], [1.899, 3.368, 4.04], [3.612, 5.002, 1.047], [8.406, 8.38, 1.912], [5.607, 0.497, 2.092], [8.019, 0.071, 10.476], [2.426, 1.633, 0.801]], "O": [[3.007, 3.454, 7.528], [1.598, 1.431, 4.43], [0.143, 7.904, 9.146], [9.164, 6.734, 5.785], [6.7, 2.962, 5.791], [0.899, 7.652, 6.304], [10.091, 5.094, 1.579], [8.901, 8.249, 3.896], [9.286, 9.359, 6.812], [3.019, 9.329, 4.958], [10.0, 10.453, 9.395], [8.635, 7.017, 8.524], [0.544, 6.681, 4.108], [6.328, 1.263, 0.27], [3.902, 3.12, 4.688], [4.891, 8.691, 9.397], [4.054, 0.85, 6.129], [0.313, 9.934, 4.954], [4.464, 7.093, 4.49], [1.835, 5.758, 0.366], [3.431, 6.051, 9.049], [5.101, 4.46, 2.457], [5.493, 8.934, 6.438], [9.17, 2.095, 2.352], [9.257, 1.184, 4.73], [2.447, 4.712, 2.639], [1.277, 5.532, 7.612], [8.804, 1.58, 7.468], [4.305, 9.604, 1.402], [3.314, 0.618, 10.036], [0.988, 2.551, 2.163], [2.685, 7.486, 2.724], [4.879, 6.78, 1.072], [5.559, 4.742, 10.444], [10.482, 7.645, 1.313], [7.421, 9.743, 8.739], [1.38, 0.013, 1.531], [4.839, 4.993, 6.645], [6.355, 2.017, 3.22], [2.314, 9.542, 7.635], [6.729, 7.356, 2.881], [3.952, 1.807, 2.206], [6.038, 2.32, 8.174], [7.782, 3.885, 0.936], [0.048, 3.9, 4.525], [9.558, 10.154, 1.749], [0.674, 2.242, 10.019], [5.373, 9.847, 3.731], [3.181, 3.389, 0.051], [3.368, 7.036, 6.74], [2.245, 8.609, 10.209], [2.221, 5.158, 5.309], [6.755, 6.514, 5.61], [8.965, 4.276, 6.455], [7.03, 9.751, 1.449], [7.49, 4.282, 8.484], [6.125, 7.043, 7.936], [8.689, 2.009, 10.005], [7.929, 5.2, 3.485], [10.083, 4.598, 9.676], [8.876, 8.736, 10.473], [0.543, 1.075, 7.199], [7.885, 6.655, 0.664]], "Y": [[8.287, 3.071, 4.2], [1.645, 4.153, 9.253]]}}, "structure_relaxed_by_dft": {"cubic_cell_side_angstrom": 10.597, "positions_angstrom": {"Al": [[3.687, 9.575, 10.344], [10.031, 8.368, 5.415], [10.143, 1.484, 8.728], [6.029, 8.911, 8.059], [4.647, 9.963, 5.321], [7.693, 2.929, 7.245], [5.118, 6.843, 6.159], [7.856, 6.793, 4.311], [4.872, 2.952, 3.27], [3.072, 5.176, 6.923], [9.654, 0.457, 6.268], [9.128, 8.809, 8.55]], "Hf": [[6.789, 5.392, 1.833], [2.002, 0.168, 6.073], [0.137, 5.413, 5.846], [5.194, 6.575, 9.609], [1.004, 6.199, 2.22], [2.415, 7.375, 4.833], [0.417, 9.329, 0.27], [4.682, 8.059, 2.72], [7.806, 5.836, 7.178], [9.82, 3.229, 0.843], [10.585, 0.806, 3.134], [1.977, 7.718, 8.219], [6.68, 3.075, 9.958], [4.758, 2.836, 6.601], [9.652, 6.392, 10.263], [1.903, 3.37, 4.025], [3.586, 5.047, 1.028], [8.392, 8.359, 1.904], [5.606, 0.501, 2.096], [8.021, 0.072, 10.483], [2.419, 1.635, 0.793]], "O": [[3.007, 3.452, 7.51], [1.595, 1.433, 4.425], [0.142, 7.895, 9.144], [9.147, 6.718, 5.778], [6.694, 2.987, 5.784], [0.891, 7.625, 6.305], [10.069, 5.09, 1.568], [8.894, 8.235, 3.891], [9.28, 9.34, 6.813], [3.016, 9.326, 4.94], [9.987, 10.437, 9.388], [8.636, 6.996, 8.516], [0.53, 6.686, 4.113], [6.327, 1.261, 0.277], [3.902, 3.128, 4.682], [4.884, 8.672, 9.393], [4.052, 0.853, 6.115], [0.323, 9.91, 4.952], [4.454, 7.097, 4.489], [1.782, 5.775, 0.345], [3.45, 6.029, 9.071], [5.071, 4.467, 2.439], [5.463, 8.915, 6.434], [9.163, 2.073, 2.344], [9.253, 1.173, 4.724], [2.424, 4.718, 2.62], [1.294, 5.535, 7.611], [8.792, 1.576, 7.459], [4.306, 9.604, 1.401], [3.317, 0.62, 10.017], [0.99, 2.554, 2.162], [2.68, 7.46, 2.713], [4.885, 6.789, 1.062], [5.556, 4.731, 10.447], [10.459, 7.642, 1.319], [7.413, 9.726, 8.738], [1.382, 0.013, 1.539], [4.849, 5.0, 6.647], [6.351, 2.033, 3.214], [2.305, 9.515, 7.616], [6.719, 7.339, 2.874], [3.945, 1.809, 2.206], [6.037, 2.308, 8.16], [7.776, 3.87, 0.941], [0.049, 3.902, 4.506], [9.549, 10.14, 1.721], [0.679, 2.222, 10.022], [5.381, 9.835, 3.728], [3.165, 3.408, 0.068], [3.369, 7.03, 6.741], [2.245, 8.602, 10.204], [2.215, 5.155, 5.305], [6.742, 6.511, 5.593], [8.97, 4.263, 6.466], [7.028, 9.745, 1.46], [7.469, 4.286, 8.477], [6.137, 7.053, 7.922], [8.686, 2.009, 9.99], [7.927, 5.192, 3.479], [10.069, 4.567, 9.665], [8.862, 8.713, 10.458], [0.54, 1.072, 7.199], [7.873, 6.637, 0.654]], "Y": [[8.282, 3.057, 4.188], [1.648, 4.139, 9.234]]}}, "run_times": ["melt and quench on the learned potential PET-MAD-S 1.6 (with VASP's single points, to correct its pressure), 6 runs (98 to 103 atoms): 4,860 to 7,428 s each on 4 vCPUs (AMD EPYC, Intel Xeon).", "r²SCAN+rVV10 relaxation in VASP, 6 runs (98 to 103 atoms): 317 to 480 s each on 16 vCPUs (AMD EPYC, Intel Xeon).", "r²SCAN response to a field in VASP, 4 runs (98 to 103 atoms): 1,462 to 1,682 s each on 16 vCPUs (AMD EPYC).", "r²SCAN+rVV10 force constants in VASP, 4 runs (98 to 103 atoms): 432 to 1,629 s each on 16 vCPUs (AMD EPYC, Intel Xeon).", "r²SCAN+rVV10 elastic constants in VASP, 6 runs (98 to 103 atoms): 917 to 1,251 s each on 16 vCPUs (AMD EPYC, Intel Xeon).", "HSE06 levels in VASP, 4 runs (98 to 103 atoms): 212 to 367 s each on 16 vCPUs (AMD EPYC).", "r²SCAN optical spectrum in VASP, 4 runs (98 to 103 atoms): 689 to 774 s each on 16 vCPUs (AMD EPYC)."]}